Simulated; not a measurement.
{"formula": "Mn3Fe3Ge2", "space_group": "P-6m2", "property": "orbital make-up of the electronic states", "method": {"name": "r²SCAN, with Löwdin's projections of the states", "program": "our DFT code", "known_error": "In our tests on 61 crystals, our DFT code and VASP agreed within 0.05 eV on a centre and 1 point on a share nine times in ten, but another choice of orbitals often changes a share by 10 to 60% of itself, and typically moves a centre by 0.1 eV, or by 0.3 for an early metal's d and 0.7 for a metal's p."}, "notes": ["Our DFT code projects the states on free atoms' orbitals, made orthogonal by Löwdin's method, and our own script averages over energy, so counts and shares are approximate.", "A shell's centre is the mean energy of the middle 80% of its filled states, over all its element's atoms, and its marks are the means around their 10% and 90% points. Its count includes its share of the bonds, so a formally empty shell has one too.", "Energies are from the Fermi level, and states are counted down to −12 eV, or −17 for Ge 4s and Ge 4p. A shell may have gaps between its marks, so its centre is a mean and needn't be a level. Weight in a distant band can pull a mark far out, and the centre too.", "Densities of states are of both spins, and are converged to about 5%, except beside narrow peaks and in dips. Those at the Fermi level are averaged over about 0.1 eV, so beside a steep edge they take in its tail.", "The rest of the states lies in shells that aren't named, such as most elements' outer s, or in no orbital, as between the atoms. Most metals' empty p shells aren't projected on, so their neighbours' counts and shares take in part of that weight.", "The remaining notes are on the crystal's structure and ground state.", "r²SCAN puts the magnetic metals Cr, Fe and Co too low in energy beside many of their compounds, so one that has been made can seem unstable, most of all where that element is among its competing phases.", "A non-collinear magnetic order, of which none was calculated, may be lower.", "r²SCAN can give a metal moments that are too large, or that the real one lacks, and can choose the wrong order.", "r²SCAN's large moments on Mn made several metals' volumes over 5% too large in our tests."], "caution": "The crystal's structure or ground state is in some doubt; see the notes after the results.", "values": {"filled_shells": {"Mn 3d": {"electrons_per_atom": 5.7, "centre_eV": -2.86, "lower_mark_eV": -4.8, "upper_mark_eV": -0.8}, "Fe 3d": {"electrons_per_atom": 6.8, "centre_eV": -2.72, "lower_mark_eV": -4.7, "upper_mark_eV": -0.8}, "Ge 4s": {"electrons_per_atom": 1.5, "centre_eV": -9.74, "lower_mark_eV": -11.3, "upper_mark_eV": -4.0}, "Ge 4p": {"electrons_per_atom": 3.4, "centre_eV": -4.23, "lower_mark_eV": -6.6, "upper_mark_eV": -1.2}}, "states_at_the_fermi_level_per_eV_per_atom": 0.57, "mean_states_per_eV_per_atom_in_ranges_from_the_fermi_level": {"−1.5 to 0 eV": 0.86, "−0.3 to 0 eV": 0.56, "0 to 0.3 eV": 0.66, "0 to 1.5 eV": 0.78}, "shares_at_the_fermi_level_percent": {"Mn 3d": 43, "Fe 3d": 38, "Ge 4p": 10, "Ge 4s": 1, "the rest": 8}, "states_at_the_fermi_level_per_eV_per_atom_of_its_element": {"Mn 3d": 0.65, "Fe 3d": 0.57, "Ge 4s": 0.022, "Ge 4p": 0.22}}, "structure": {"cell": {"a": 5.259, "c": 4.348}, "sites": [["Mn", "3j", 0.5005, 0.4995, 0], ["Fe", "3k", 0.8279, 0.1721, 0.5], ["Ge", "1a", 0, 0, 0], ["Ge", "1d", "1/3", "2/3", 0.5]], "relaxed_in": "r²SCAN", "starting_structure": "a calculated one from the Alexandria database"}, "ground_state": {"method": "r²SCAN", "program": "our DFT code", "energy_above_hull_meV_per_atom": 96, "magnetic_order": "ferrimagnetic"}, "notes_on_the_results": {"notes": ["Within 1.5 eV of the Fermi level the density of states, per eV and atom and averaged over about 0.1 eV, is highest (1.12) at −1.15 eV. Within 1.5 eV of the Fermi level it is lowest (0.55) at −0.05 eV.", "The remaining notes are on the crystal's structure and ground state.", "In its magnetic order, a distortion shifts atoms by up to 0.03 Å, which is averaged out in the structure that is given."]}, "run_times": {"this_property": ["Our DFT code, r²SCAN single point with density of states (8 atoms, 8×8×8 k-mesh, 15×15×15 k-mesh for the density of states, spin-polarised): 1.7 min on 16 vCPUs (AMD EPYC)."]}}